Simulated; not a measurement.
{"formula": "Co5Pt", "space_group": "Cmmm", "property": "plasma frequency and Fermi velocity", "method": {"name": "r²SCAN", "program": "The DFT code and BoltzTraP2 26.3.1", "known_error": "In our tests on 28 metals, its plasma frequencies missed the measured ones by 13% in the median and were mostly too high, most of all in the magnets Fe and FeSn, at 1.7 and 2.6 times the measured."}, "notes": ["BoltzTraP2 interpolated the bands from 469 irreducible k-points. The sums over the Fermi surface are at 300 K, without spin–orbit coupling. The plasma frequency is Drude's, unscreened. All electrons are taken to have one mean free path λ, which isn't calculated. Correlations that make electrons heavier are left out.", "These are the figures of the magnetic order that is given, and can change much with that order.", "The remaining notes are on the crystal's structure and ground state.", "r²SCAN puts the magnetic metals Cr, Fe and Co too low in energy beside many of their compounds, so one that has been made can seem unstable, most of all where that element is among its competing phases.", "r²SCAN can give a metal moments that are too large, or that the real one lacks, and can choose the wrong order."], "structure": {"cell": {"a": 3.607, "b": 10.829, "c": 3.608}, "sites": [["Co", "2a", 0, 0, 0], ["Co", "4i", 0, 0.3275, 0], ["Co", "4j", 0, 0.172, 0.5], ["Pt", "2c", 0.5, 0, 0.5]], "relaxed_in": "r²SCAN", "starting_structure": "a calculated one from the Alexandria database"}, "values": {"plasma_frequency_eV": 6.48, "rms_fermi_velocity_1e5_m_per_s": 5.3, "resistivity_times_mean_free_path_1e-16_ohm_m2": 7.74, "lowest_plasma_frequency_eV": 6.31, "highest_plasma_frequency_eV": 6.66, "resistivity_times_mean_free_path_along_best_axis_1e-16_ohm_m2": 7.26, "resistivity_times_mean_free_path_along_worst_axis_1e-16_ohm_m2": 8.6, "spin_polarisation_of_current_percent": 41}, "ground_state": {"method": "r²SCAN", "program": "dft", "energy_above_hull_meV_per_atom": 37, "magnetic_order": "ferromagnetic"}, "notes_on_the_results": {"notes": ["The plasma frequency is 6.66 eV along c, 6.44 along b and 6.31 along a, with a root mean square of 6.48.", "The resistivity times λ is 7.26 × 10⁻¹⁶ Ω m² along c, 7.48 along a and 8.60 along b, with a harmonic mean of 7.74.", "The mean plasma frequency is 5.44 eV for the majority spin and 3.51 eV for the minority spin, which add in squares. In these sums the two spins have 0.12 and 0.55 states per eV and atom, with root-mean-square velocities of 10.4 and 3.18 × 10⁵ m/s. With one relaxation time, the current's spin polarisation is 41%, in favour of the majority spin."]}, "run_times": {"this_property": ["r²SCAN single point with band energies, 3 runs (6 atoms, 1,344 k-points, spin-polarised): from 21 s (bands at 170 k-points) to 28 s (bands at 469 k-points) on 16 vCPUs (AMD EPYC), summing to 70 s.", "BoltzTraP2, band interpolation and Boltzmann transport, 2 runs (6 atoms): 18 s (15 bands, 170 irreducible k-points) and 23 s (17 bands, 469 irreducible k-points) on 4 vCPUs (AMD EPYC).", "Together these used 21 vCPU-minutes."]}}